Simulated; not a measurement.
{"formula": "Pd2CuAu3", "space_group": "Cmmm", "property": "optical response and colour of a metal", "method": {"name": "r²SCAN", "program": "dft", "known_error": "In our tests on 21 metals, its reflectance near 633 nm missed the measured one by 4 percentage points in the median, but by 19 to 28 in copper, TiN and AuAl₂, and in an earlier test by 38 in VN."}, "notes": ["The spectrum is that of independent particles, without local fields or spin–orbit coupling. The free electrons' damping isn't calculated, but taken as 0.1 eV. The transitions between bands are smeared by 0.1 eV, and their lifetimes, which would smooth peaks and dips, are left out.", "A reflectance is a flat surface's at normal incidence, and the colour is that of its mirror reflection in daylight. They and ε are means over polarisations. The film is free-standing and has that mean ε, and the sunlight is AM1.5G. The sphere is far smaller than the wavelength, and a value for a range is a mean over photon energy.", "r²SCAN puts the filled d bands of Au too high, so any transitions from them begin too low, in a true metal by some tenths of an eV.", "The lowest plasmon is taken as the first energy at which ε₁ rises through zero with an ε₂ under 2, or under 5 if that zero is sharp."], "structure": {"cell": {"a": 4.047, "b": 12.139, "c": 7.644}, "sites": [["Pd", "2a", 0, 0, 0], ["Pd", "2d", 0, 0, 0.5], ["Pd", "4i", 0, 0.3329, 0], ["Cu", "4j", 0, 0.3354, 0.5], ["Au", "4l", 0, 0.5, 0.2542], ["Au", "8n", 0, 0.1692, 0.2613]], "relaxed_in": "r²SCAN", "starting_structure": "a calculated one from the Alexandria database"}, "values": {"unscreened_plasma_energy_of_free_electrons_eV": 6.23, "least_unscreened_plasma_energy_over_polarisations_eV": 5.67, "polarisation_of_plasmon_and_onset": "along a", "lowest_plasmon_eV": null, "interband_onset_eV": null, "reflectance_percent": {"450 nm": 51, "550 nm": 58, "633 nm": 62, "650 nm": 63}, "permittivity_at_633_nm": {"ε1": -8.3, "ε2": 15}, "interband_ε2": {"0.5 eV": 49, "0.75 eV": 22, "1 eV": 23, "1.25 eV": 22, "1.5 eV": 19, "2 eV": 14, "3 eV": 11, "5 eV": 4.9}, "plasmonic_quality_−ε1/ε2_at_633_nm": 0.55, "colour_CIELAB": {"L*": 81, "a*": 2, "b*": 6, "C*": 7}, "sunlight_absorbed_by_an_opaque_piece_percent": 33, "daylight_through_a_10_nm_film_percent": 31, "width_of_hyperbolic_range_eV": 0.0, "absorption_of_a_small_sphere_in_water_um2_per_um3": {"400 to 700 nm": 21, "700 to 1350 nm": 5.0}, "mean_interband_ε2_from_800_to_2500_nm": 24}, "ground_state": {"method": "r²SCAN", "program": "dft", "energy_above_hull_meV_per_atom": 20, "magnetic_order": "none"}, "notes_on_the_results": {"notes": ["The free electrons' plasma energy is 6.23 eV (6.7 along a, 6.3 along b and 5.7 along c). The plasmon is given for light polarised along a, where the crystal conducts best. That polarisation's ε₁ first rises through zero at 6.94 eV, but with an ε₂ of 3.8 that is too damped to count as a plasmon. With such a loss a zero counts only if its width is under a fifth of its energy, and this one's width is more than that energy. That polarisation has no plasmon up to 24 eV.", "For light polarised along a, the ε₂ of the transitions between bands is already over 1 at 0.3 eV, the lowest energy that is looked at, so no onset is given.", "The absorption of a small sphere of it in water has no strong, clear peak between 0.5 and 5 eV, but rises to 87 μm² per μm³ by 5 eV. The sphere's plasmon needs ε₁ near −3.5 and a small ε₂.", "From 5.53 eV to 6.93 eV, ε₁ is negative for one polarisation and positive for another. But to count as hyperbolic it has to be larger in size than ε₂ in both, and no such range is 0.05 eV wide. Within that stretch it comes nearest at 6.08 eV, where ε is −0.22 + 4.4i along a, −0.30 + 4.4i along b and 0.32 + 4.1i along c."]}, "run_times": {"this_property": ["r²SCAN single point with independent-particle optics (12 atoms, 324 k-points, 192 bands, k·p interpolation between the k-points): 6.5 min on 4 vCPUs (Intel Xeon)."]}}